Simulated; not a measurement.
{"material": "amorphous C₃₆Si₂₉H₂₆N₉ at 1.934 g/cm³", "nominal_atomic_percent": {"C": 36.0, "H": 26.0, "N": 9.0, "Si": 29.0}, "how_its_cells_were_made": "Learned potentials (NEPs) cooled 6 melts of about 122 atoms (starting temperature 3500 to 4000 K) at 8.1 to 130 K/ps, at the stated density. Of several coolings of each, the amorphous one of lowest energy was annealed by the learned potential PET-MAD. The amorphous ones were 6 from the NEP fitted to PBEsol. VASP, in r²SCAN+rVV10 without spin, then relaxed each glass's atoms at 0 K. Springs hindered gas molecules from forming while it was hot. The density is an input. So fast a quench leaves far more dangling bonds than a real film has, and the composition may really crystallise or unmix.", "cells": 6, "density": {"method": "It's an input.", "g_per_cm3": 1.93}, "pressure": {"method": "The static pressure at that density, in r²SCAN+rVV10 by our DFT code.", "known_error": "It was within 1.5 GPa of VASP's in 19 films. It depends on the quench, and isn't a prediction of a deposited film's stress.", "gpa": -3.1}, "thermal_conductivity": {"method": "Calculated by the harmonic theory of Allen and Feldman, in r²SCAN+rVV10 without spin, by our plane-wave PAW DFT code. That relaxed each cell's atoms again at its volume, to 0.003 eV/Å, and found its force constants by perturbation theory, at 500 eV and the k-point (¼, ¼, ¼). They were interpolated to 4×4×4 wavevectors, with the long-ranged forces of the Born charges. Those forces are left out in cells 2, 4 and 5, where the filled and empty levels at that k-point, which may be a defect's, lie within 0.5 eV, and the levels there are smeared by 0.05 eV. A mode's diffusivity sums its couplings to the others by the heat flux, and we gave that sum's delta function a Gaussian's standard deviation of 1.7 to 1.9 meV, which is four spacings of the lower half of the modes. The modes have Bose–Einstein statistics, and the structure is frozen at every temperature. Anharmonicity, the long free paths of sound waves, any electrons' heat and a film's interfaces are left out.", "known_error": "It failed its check, and can read far too low. For 17 films of silicon nitride, silicon and carbon at room temperature, it gave a median 0.7 of the measured value, and 0.4 to 1.0 for eight in ten. It told them apart no better than one constant does. Hydrogenated silicon came out at a third of the measured value, and a bulk diamond-like carbon at under a tenth. Three carbon films read 0.8 to 1.5 at room temperature, and 0.4 to 0.9 at 100 K.", "numerical_tests": "In tests on ten networks' cells, more k-points moved the value at 300 K by 1% or less, and the Born charges' forces by up to 3%. Twice the atoms raised silicon's by 11%. VASP's force constants, with our own sum, agreed within about 1% in one cell.", "cautions": ["Some of these results are doubtful; see the notes after them."], "at_300_k_w_per_m_k": 0.682, "its_standard_error_over_the_cells": 0.02, "by_cell_at_300_k_w_per_m_k": {"1": 0.758, "2": 0.642, "3": 0.658, "4": 0.699, "5": 0.705, "6": 0.632}, "thermal_diffusivity_at_300_k_mm2_per_s": 0.41, "by_temperature_w_per_m_k": {"100 K": 0.297, "150 K": 0.444, "200 K": 0.551, "250 K": 0.627, "300 K": 0.682, "400 K": 0.753, "500 K": 0.794, "600 K": 0.819}, "notes_on_the_results": {"cautions": ["In cell 2, some interpolated modes away from Γ are imaginary, and are left out.", "In cells 2, 3, 4, 5 and 6, halving or doubling the Gaussian changes the value at 100 K by 10 to 17%."]}}, "minimum_thermal_conductivity": {"method": "Cahill and Pohl's formula, for comparison, with the speeds of sound from Voigt's averages of VASP's r²SCAN+rVV10 elastic constants. For those a learned potential proposed how the ions follow a strain.", "known_error": "For 17 films, the value at 300 K was a median 0.75 of the measured one, and 0.55 to 1.5 for eight in ten. It told them apart no better than one constant does.", "longitudinal_and_transverse_speeds_km_per_s": [7.75, 4.74], "at_300_k_w_per_m_k": 1.4, "at_high_temperature_w_per_m_k": 1.8}, "thermodynamics": {"method": "Our harmonic sums over the same r²SCAN+rVV10 modes of our DFT code, at constant volume.", "known_error": "They weren't checked against measurements. They leave out anharmonicity, expansion, the glass transition and the configurational entropy.", "heat_capacity_j_per_g_k": {"100 K": 0.213, "150 K": 0.391, "200 K": 0.564, "250 K": 0.723, "300 K": 0.861, "400 K": 1.07, "500 K": 1.22, "600 K": 1.32}, "vibrational_entropy_at_300_k_j_per_k_and_mole_of_atoms": 9.12, "zero_point_energy_mev_per_atom": 155.0}, "vibrations": {"method": "Our sums over the same harmonic r²SCAN+rVV10 modes and Allen–Feldman diffusivities of our DFT code, with the cells pooled. A participation ratio is 1 where all atoms share a mode's energy equally.", "known_error": "They weren't checked against measurements. In four cells of various glasses, VASP's wavenumbers agreed within about 5 cm⁻¹ (root mean square). So small a cell describes the lowest band poorly, and overstates a localised mode's participation ratio.", "columns": ["per cent of the modes", "their mean diffusivity in mm²/s", "per cent of the conductivity at 300 K", "their mean participation ratio at Γ", "per cent of the infrared intensity at Γ, by the Born charges of cells 1, 3 and 6"], "by_wavenumber_per_cm": {"0 to 200": [8.0, 0.907, 35.4, 0.3, 0.5], "200 to 400": [19.8, 0.495, 42.0, 0.35, 4.3], "400 to 600": [16.3, 0.285, 15.3, 0.31, 11.4], "600 to 800": [19.3, 0.134, 5.6, 0.23, 36.7], "800 to 1000": [15.7, 0.076, 1.6, 0.12, 28.1], "1000 to 1200": [7.0, 0.025, 0.1, 0.04, 11.1], "1200 to 1400": [3.5, 0.005, 0.0, 0.03, 1.7], "1400 to 1600": [1.6, 0.004, 0.0, 0.03, 1.6], "1600 to 1800": [0.2, 0.0, 0.0, 0.02, 0.1], "2000 to 2200": [0.7, 0.001, 0.0, 0.01, 1.7], "2800 to 3000": [3.1, 0.001, 0.0, 0.01, 1.0], "3000 to 3200": [3.7, 0.001, 0.0, 0.02, 0.5], "3400 to 3600": [0.9, 0.0, 0.0, 0.01, 0.7], "3600 to 3800": [0.2, 0.001, 0.0, 0.01, 0.1]}}, "dielectric_response": {"method": "Perturbation theory in r²SCAN+rVV10 by our DFT code, on a shifted 2×2×2 mesh, with the ions' part from the harmonic modes at Γ. One soft mode can dominate that part in a cell, so these are medians over cells 1, 3 and 6.", "known_error": "These weren't checked against measurements, and defect levels in a quenched cell's gap can inflate them. In 16 cells the electronic constant was a median 7% above that of a method in VASP, and the static one 11%.", "electronic_dielectric_constant": 4.7, "static_dielectric_constant": 6.78, "mean_born_charges_e": {"C": -1.3, "H": -0.07, "N": -2.18, "Si": 2.34}}, "run_times": ["r²SCAN+rVV10 relaxation, perturbation theory with a field and Allen–Feldman sums in our DFT code, 3 runs (120 to 121 atoms): 768 to 841 s each on 16 vCPUs (AMD EPYC).", "r²SCAN+rVV10 relaxation, perturbation theory and Allen–Feldman sums in our DFT code, 3 runs (120 to 125 atoms): 650 to 1,264 s each on 16 vCPUs (AMD EPYC)."]}